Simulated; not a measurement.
{"formula": "MgZn2WN4", "space_group": "I-42m", "property": "refractive index and optical absorption", "method": {"name": "r²SCAN by independent particles, moved to HSE06's gap, without excitons, local fields, phonons or spin–orbit coupling", "program": "dft", "known_error": "In our tests on 54 crystals with direct gaps over 1.2 eV, it missed the refractive index measured below the gap by 3% on average, while Abbe numbers were about a quarter too high, and absorption near the edge was often only half the measured."}, "notes": ["If p, d or f levels of W form a band edge, spin–orbit coupling mixes them, which can shrink the spread between polarisations.", "The onsets share the error of HSE06's gap. In our tests on 150 semiconductors to which it gave 1 to 4 eV, HSE06 missed the measured gap by 0.3 eV on average, and was up to about 1 eV too narrow in ionic ones.", "Coordinates of k are in the reciprocal axes of the conventional cell.", "The remaining notes are on the crystal's structure and ground state.", "The gap in r²SCAN is typically 20 to 30% too narrow, by our tests."], "caution": "Some of these results are doubtful; see the notes after them.", "structure": {"cell": {"a": 4.699, "c": 8.965}, "sites": [["Mg", "2a", 0, 0, 0], ["Zn", "4d", 0, 0.5, 0.25], ["W", "2b", 0, 0, 0.5], ["N", "8i", 0.2305, 0.2305, 0.3804]], "relaxed_in": "r²SCAN", "starting_structure": "a calculated one from the Alexandria database"}, "values": {"refractive_index_at_long_wavelengths": 2.39, "electronic_permittivity": 5.7, "refractive_index_at_589_nm": 2.48, "refractive_index_at_589_nm_by_polarisation": {"across c": 2.45, "along c": 2.56}, "birefringence_at_long_wavelengths": 0.093, "birefringence_at_589_nm": 0.112, "abbe_number": 20, "onset_of_direct_absorption_at_1_per_μm_eV": 3.68, "onset_above_band_gap_eV": 0.08, "onset_of_direct_absorption_at_10_per_μm_eV": 4.42, "direct_absorption_at_589_nm_per_μm": 0, "efficiency_of_an_ideal_solar_cell_0.5_μm_thick_by_direct_absorption_percent": 0.6}, "ground_state": {"method": "r²SCAN", "program": "dft", "energy_above_hull_meV_per_atom": 10, "magnetic_order": "none"}, "notes_on_the_results": {"notes": ["Every transition is moved up by 0.93 eV, which makes the least direct gap 3.60 eV, as in HSE06. That is also its band gap.", "The transition across r²SCAN's least direct gap, at the zone-boundary point k = (0, 0, 1), is allowed: its Kane energy 2|p|²/m is 1.04 eV, as a mean over polarisations (1.6 across c and 0.00 along c). That is summed over the 2 transitions within about 0.03 eV of the lowest.", "Some polarisation reaches 1 per μm at 3.64 eV, and at 3.92 eV all of them do, a spread of 0.29 eV. By axis, it is first reached at 3.64 eV across c and 3.92 eV along c.", "Up to 11 eV, the mean ε₂, smoothed, has peaks of 10 at 5.3 eV, 9.1 at 7.2 eV and 4.6 at 10.1 eV.", "Spin–orbit coupling, which is left out, narrows the least direct gap by 0.07 eV, and may move the onsets by as much."]}, "run_times": {"this_property": ["HSE06 single point with band energies (8 atoms, 5×5×5 k-mesh, bands at 4 k-points): 27 s on 16 vCPUs (AMD EPYC).", "r²SCAN single point with independent-particle optics, 2 runs (8 atoms, 200 k-points): 7 s (1 k-point for the optics, 18 empty bands) and 1.7 min (28 empty bands) on 4 vCPUs (AMD EPYC).", "Together these used 14 vCPU-minutes."]}}